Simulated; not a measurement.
{"series": "Films of V2AlC (211 MAX phase) with diffuse faces", "what_changes": "the face and the current's direction", "about": "These values are gathered from the members' own records, and the series may have further members that aren't given here. A pair of members is compared in the methods that have both. The methods disagree on it if two put it in opposite orders, each by more than any stated margin, and it's otherwise too close to tell if one is within that margin. Signs are counted likewise. A percentage is null where the mean size is within the margin. Agreement between methods doesn't show that they're right.", "quantities": [{"quantity": "the resistivity at 10 nm and 295 K, in µΩ cm", "methods_and_checks": ["Plane-wave PAW DFT, on perfect crystals, each at its functional's own 0 K lattice. Each film or square line is a flawless single crystal at 295 K, with the bulk's bands, and with walls that are assumed to scatter every electron diffusely. Grain boundaries, liners, surface states and confinement are left out, so the narrowest widths only show that model's limit. It's solved in the relaxation-time approximation, in which each state takes the transport time of the nearest patch of the Fermi surface in the bulk's full Boltzmann solution for scattering by phonons. A mean is over 192 evenly spread orientations, as for long grains in series. This model passed its lab check on elemental metals' films. With diffuse faces the main method differed from 16 measured rises in resistivity of thin single-crystal films, of 6 elemental metals and nearly all from one laboratory, by 39% on average (12 too low), where our limit for passing is 50%, and gave about half of the one magnet's. It differed from 12 less certain values by a factor of 1.5 on average. An earlier study of this model missed a stricter limit on more films. Lines are unchecked. No compound has a firm check. The indices count a conventional cell whose a, b and c are 2.89, 2.89 and 13.12 Å."], "members": [{"member": "(0001), with the current along [11-20]", "r²SCAN": 15.8, "PBEsol": 14.3, "RPBE": 16.7}, {"member": "(0001), with the current at right angles to [11-20]", "r²SCAN": 15.8, "PBEsol": 14.3, "RPBE": 16.7}, {"member": "(10-10), with the current along [-12-10]", "r²SCAN": 18.4, "PBEsol": 16.8, "RPBE": 19.3}, {"member": "(10-10), with the current at right angles to [-12-10]", "r²SCAN": 78.8, "PBEsol": 64.5, "RPBE": 70.6}, {"member": "(11-20), with the current along [1-100]", "r²SCAN": 19.1, "PBEsol": 17.2, "RPBE": 19.6}, {"member": "(11-20), with the current at right angles to [1-100]", "r²SCAN": 79.0, "PBEsol": 64.9, "RPBE": 70.9}, {"member": "(10-11), with the current along [-12-10]", "r²SCAN": 18.4, "PBEsol": 16.8, "RPBE": 19.3}, {"member": "(10-11), with the current at right angles to [-12-10]", "r²SCAN": 76.9, "PBEsol": 63.0, "RPBE": 69.0}], "agreement": {"margin": 0.4, "all methods": {"on_each_member's_sign": {"agree": 8, "disagree": 0}, "on_each_pair's_order": {"agree": 23, "disagree": 0, "too_close_to_tell": 5}}, "PBEsol against r²SCAN": {"on_each_member's_sign": {"agree": 8, "disagree": 0}, "on_each_pair's_order": {"agree": 23, "disagree": 0, "too_close_to_tell": 5}, "mean_difference": -6.3, "mean_absolute_difference_as_percent_of_the_mean_size": 15.6, "mean_absolute_difference_in_changes_between_members_as_percent_of_their_mean_size": 20.3}, "RPBE against r²SCAN": {"on_each_member's_sign": {"agree": 8, "disagree": 0}, "on_each_pair's_order": {"agree": 23, "disagree": 0, "too_close_to_tell": 5}, "mean_difference": -2.51, "mean_absolute_difference_as_percent_of_the_mean_size": 8.8, "mean_absolute_difference_in_changes_between_members_as_percent_of_their_mean_size": 14.5}}}]}